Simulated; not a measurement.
{"formula": "V6MoCr", "space_group": "Cmmm", "property": "orbital make-up of the electronic states", "method": {"name": "r²SCAN, with Löwdin's projections of the states", "program": "our DFT code", "known_error": "In our tests on 61 crystals, our DFT code and VASP agreed within 0.05 eV on a centre and 1 point on a share nine times in ten, but another choice of orbitals often changes a share by 10 to 60% of itself, and typically moves a centre by 0.1 eV, or by 0.3 for an early metal's d and 0.7 for a metal's p."}, "notes": ["Our DFT code projects the states on free atoms' orbitals, made orthogonal by Löwdin's method, and our own script averages over energy, so counts and shares are approximate.", "A shell's centre is the mean energy of the middle 80% of its filled states, over all its element's atoms, and its marks are the means around their 10% and 90% points. Its count includes its share of the bonds, so a formally empty shell has one too.", "Energies are from the Fermi level, and states are counted down to −17 eV. A shell may have gaps between its marks, so its centre is a mean and needn't be a level. Weight in a distant band can pull a mark far out, and the centre too.", "Densities of states are of both spins, and are converged to about 5%, except beside narrow peaks and in dips. Those at the Fermi level are averaged over about 0.1 eV, so beside a steep edge they take in its tail.", "The rest of the states lies in shells that aren't named, such as most elements' outer s, or in no orbital, as between the atoms. Most metals' empty p shells aren't projected on, so their neighbours' counts and shares take in part of that weight.", "The remaining notes are on the crystal's structure and ground state.", "r²SCAN puts the magnetic metals Cr, Fe and Co too low in energy beside many of their compounds, so one that has been made can seem unstable, most of all where that element is among its competing phases.", "r²SCAN can give a metal moments that are too large, or that the real one lacks, and can choose the wrong order."], "structure": {"cell": {"a": 6.008, "b": 8.62, "c": 4.137}, "sites": [["V", "4e", 0.25, 0.25, 0], ["V", "4h", 0.2523, 0, 0.5], ["V", "4j", 0, 0.2554, 0.5], ["Mo", "2a", 0, 0, 0], ["Cr", "2b", 0.5, 0, 0]], "relaxed_in": "r²SCAN", "starting_structure": "a calculated one from the Alexandria database"}, "values": {"filled_shells": {"V 3d": {"electrons_per_atom": 4.0, "centre_eV": -1.43, "lower_mark_eV": -3.1, "upper_mark_eV": -0.3}, "Mo 4d": {"electrons_per_atom": 5.5, "centre_eV": -2.2, "lower_mark_eV": -3.6, "upper_mark_eV": -0.7}, "Cr 3d": {"electrons_per_atom": 5.2, "centre_eV": -1.74, "lower_mark_eV": -3.2, "upper_mark_eV": -0.4}}, "states_at_the_fermi_level_per_eV_per_atom": 1.16, "mean_states_per_eV_per_atom_in_ranges_from_the_fermi_level": {"−1.5 to 0 eV": 1.59, "−0.3 to 0 eV": 1.49, "0 to 0.3 eV": 0.94, "0 to 1.5 eV": 0.71}, "shares_at_the_fermi_level_percent": {"V 3d": 73, "Cr 3d": 9, "Mo 4d": 5, "the rest": 13}, "states_at_the_fermi_level_per_eV_per_atom_of_its_element": {"V 3d": 1.13, "Mo 4d": 0.43, "Cr 3d": 0.87}}, "ground_state": {"method": "r²SCAN", "program": "our DFT code", "energy_above_hull_meV_per_atom": 35, "magnetic_order": "antiferromagnetic"}, "notes_on_the_results": {"notes": ["Within 1.5 eV of the Fermi level the density of states, per eV and atom and averaged over about 0.1 eV, is highest (1.82) at −0.45 eV. It stays above half of that from −2.08 to +0.18 eV, which reaches beyond those 1.5 eV. Within 1.5 eV of the Fermi level it is lowest (0.49) at +0.75 eV."]}, "run_times": {"this_property": ["Our DFT code, r²SCAN single point with density of states (16 atoms, 216 k-points, 1,408-point k-mesh for the density of states, spin-polarised): 1.7 min on 16 vCPUs (AMD EPYC)."]}}